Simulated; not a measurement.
{"formula": "KYS2", "space_group": "R-3m", "property": "lattice thermal conductivity", "of": {"temperature_K": 300}, "method": {"name": "the phonons' Boltzmann equation with three-phonon, four-phonon and isotope scattering, and wave-like tunnelling between branches, on forces from r²SCAN+rVV10", "program": "The DFT code, phono3py 4.13 and FourPhonon 1.3, with our own scripts for the force constants", "known_error": "In our test of r²SCAN near 300 K on 44 crystals that are bonded in three dimensions, it lay typically 13% above single crystals' measured values and 50% above polycrystals', and one in ten was off by a factor of 2."}, "notes": ["The conductivity is a mean over directions, for the perfect lattice as it is at 0 K, whether or not that survives to this temperature.", "The force constants were fitted to the forces in 108 randomly displaced supercells, with Born charges found by perturbation theory with r²SCAN.", "The strongest bonds set the cubic forces' share, which says little of a loosely held atom.", "The carriers' medians are weighted by the heat that each mode carries, and that of the free path needn't be the product of the other two. These medians follow whichever modes still carry the heat, so more scattering can raise them.", "Branches are counted from the lowest at each wavevector.", "The phonons' mesh has 3,969 wavevectors, and a listed mode's share of the heat is that of all its equivalent wavevectors together. The modes nearest Γ also stand for the longer waves that the mesh misses, so their shares, and those of the lowest frequencies, depend on the mesh.", "Tunnelling between branches is in the conductivity, and is left out of the shares of the heat and of the medians.", "The grains' walls are taken to scatter every phonon. The values by axis within one grain include tunnelling.", "Wavevectors q are in the reciprocal axes of the conventional cell.", "The remaining notes are on the crystal's structure and ground state.", "The gap in r²SCAN+rVV10 is typically 20 to 30% too narrow, by our tests."], "values": {"conductivity_W_per_m_K": 5.8, "conductivity_by_axis_W_per_m_K": {"a": 6.9, "b": 6.9, "c": 3.5}, "isotopically_pure_conductivity_W_per_m_K": 5.8, "conductivity_in_100_nm_grains_W_per_m_K": 4.3, "conductivity_by_axis_within_one_100_nm_grain_W_per_m_K": {"a": 5.3, "b": 5.3, "c": 2.2}, "frequency_below_which_heat_is_carried_in_100_nm_grains_cm-1": {"50%": 89, "90%": 167}, "percent_of_heat_by_the_lowest_three_branches_in_100_nm_grains": 76, "lattice_thermal_diffusivity_mm2_per_s": 3.8, "isochoric_heat_capacity_MJ_per_m3_K": 1.52, "heat_carriers": {"median_free_path_nm": 23, "median_speed_km_per_s": 2.6, "median_lifetime_ps": 8.2, "percent_of_heat_capacity_that_carries_half_the_heat": 3.9}, "frequency_below_which_heat_is_carried_cm-1": {"50%": 79, "90%": 153}, "percent_of_heat_by_frequency_cm-1": {"0 to 25": 8, "25 to 50": 17, "50 to 75": 20, "75 to 100": 25, "100 to 125": 12, "125 to 150": 6, "150 to 175": 4, "175 to 200": 1, "200 to 225": 1, "over 225": 5}, "percent_of_heat_by_branch": {"1": 31, "2": 26, "3": 24, "4": 4, "5": 6, "6": 3, "7 to 12": 6}, "modes_that_carry_the_most_heat": [{"branch": 2, "at": "q = (1/21, 0, 1/3)", "equivalent_wavevectors": 6, "frequency_cm-1": 22, "speed_km_per_s": 3.2, "lifetime_ps": 110, "percent_of_heat": 2.1}, {"branch": 3, "at": "q = (0, 0, 1/3)", "equivalent_wavevectors": 2, "frequency_cm-1": 26, "speed_km_per_s": 5.0, "lifetime_ps": 100, "percent_of_heat": 2.1}, {"branch": 3, "at": "q = (1/21, 0, 0)", "equivalent_wavevectors": 6, "frequency_cm-1": 26, "speed_km_per_s": 5.8, "lifetime_ps": 33, "percent_of_heat": 2.0}, {"branch": 1, "at": "q = (0, 1/21, 1/3)", "equivalent_wavevectors": 6, "frequency_cm-1": 22, "speed_km_per_s": 3.2, "lifetime_ps": 100, "percent_of_heat": 2.0}, {"branch": 2, "at": "q = (1/21, 0, 0)", "equivalent_wavevectors": 6, "frequency_cm-1": 16, "speed_km_per_s": 3.5, "lifetime_ps": 60, "percent_of_heat": 1.4}, {"branch": 1, "at": "q = (1/21, 0, 1/3)", "equivalent_wavevectors": 6, "frequency_cm-1": 19, "speed_km_per_s": 2.7, "lifetime_ps": 89, "percent_of_heat": 1.2}, {"branch": 3, "at": "q = (1/21, 1/21, 0)", "equivalent_wavevectors": 6, "frequency_cm-1": 45, "speed_km_per_s": 5.5, "lifetime_ps": 22, "percent_of_heat": 1.0}, {"branch": 3, "at": "q = (0, 1/21, 1/3)", "equivalent_wavevectors": 6, "frequency_cm-1": 34, "speed_km_per_s": 4.9, "lifetime_ps": 23, "percent_of_heat": 1.0}], "heat_capacity_weighted_anharmonic_linewidth_percent_of_frequency": 1.2, "cubic_forces_at_classical_thermal_displacements_percent_of_harmonic": 19, "four_phonon_percent_of_heat_carrying_phonons_scattering": 8, "tunnelling_percent_of_conductivity": 1}, "structure": {"cell": {"a": 4.025, "c": 21.805}, "sites": [["K", "3a", 0, 0, 0], ["Y", "3b", 0, 0, 0.5], ["S", "6c", 0, 0, 0.2348]], "relaxed_in": "r²SCAN+rVV10", "starting_structure": "a measured one from the Crystallography Open Database"}, "ground_state": {"method": "r²SCAN+rVV10", "program": "dft", "energy_above_hull_meV_per_atom": 0, "magnetic_order": "none"}, "notes_on_the_results": {"notes": ["The conductivity would be 10% higher without four-phonon scattering, and 3% lower in the relaxation-time approximation.", "Our own correction for the longest sound waves, which phono3py's mesh samples poorly, gives 6% of the conductivity.", "By the fitted force constants, the lowest optical mode at Γ is 112 cm⁻¹, moving the atoms mostly perpendicular to c, with 75% of its kinetic energy on K and 24% on Y; and the lowest mode of the waves that double the cell, at q = (0, 0, 3/2), is 53 cm⁻¹, moving the atoms mostly perpendicular to c, with 67% of its kinetic energy on Y and 33% on S. A mode can be low because its atoms are heavy, so these shares needn't show which atom is held most loosely.", "A separate calculation of its harmonic spectrum, by frozen waves, found no imaginary mode at its own wavevectors."]}, "run_times": {"this_property": ["Drawing of randomly displaced supercells: 1 s on 4 vCPUs (Intel Xeon).", "r²SCAN+rVV10 single point, 48 runs: from 5 s (24 atoms, 16 k-points) to 17 s (32 atoms, 24 k-points) on 16 vCPUs, summing to 6.9 min.", "r²SCAN+rVV10 single point, 64 runs: from 8 s (16 atoms, 2×2×2 k-mesh) to 24 s (20 atoms, 18 k-points) on 4 vCPUs (AMD EPYC), summing to 16 min.", "r²SCAN DFPT permittivity and Born charges with their ground state (4 atoms, 108 k-points, further k-points of its own for the field's response): 25 s on 4 vCPUs (AMD EPYC).", "phono3py and FourPhonon, phonon Boltzmann transport with three-phonon scattering and randomly sampled four-phonon processes, after a fit of force constants to given forces (4 atoms, 3,969 three-phonon q-points): 4.1 min on 16 vCPUs (AMD EPYC).", "Together these used 4.0 vCPU-hours."]}}